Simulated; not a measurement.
{"formula": "La2I5", "space_group": "P2_1/m", "property": "relaxed structure and formation energy", "method": {"name": "r²SCAN+rVV10", "program": "our DFT code", "known_error": "On layered crystals in our tests, it missed measured formation enthalpies by 0.08 eV per atom and volumes by 1.9% on average. Its competing phases and elements may have used any of our builds. Put on one zero, their energies agreed within 0.13 meV per atom in nine of ten, but about one magnetic run in fifty ended in another state."}, "notes": ["The values with spin–orbit coupling rest on a further run, with no atom moved and the spins started along c. All the others leave it out. In our tests on six compounds, our DFT code and VASP differed by 0.01 eV per atom on average in the coupling's effect on the formation energy.", "The hull is built from a list of measured and predicted phases of these elements, in the same method. Most of those were relaxed by a learned potential and then loosely by DFT, which in a few left the potential's cell as it was.", "A label such as La1 counts that element's sites, in the structure's order.", "The formation energy is relative to double hcp La and solid I₂.", "Our list of phases has no other structure of this formula, so none was compared.", "Its gap is called direct or indirect in the zone of the magnetic cell, which is twice as large as the crystal's primitive cell and folds its bands.", "r²SCAN+rVV10 can choose the wrong magnetic order, or give one to a crystal that really has none."], "caution": "Some of these results are doubtful; see the notes after them.", "values": {"formation_energy_eV_per_atom": -1.728, "energy_above_hull_meV_per_atom": 0, "cohesive_energy_eV_per_atom": 3.97, "band_gap_eV": 0.49, "gap_is_direct": false, "least_direct_gap_eV": 0.64, "density_g_per_cm3": 5.41, "volume_Å3_per_atom": 40.01, "magnetic_order": "antiferromagnetic", "kind_of_order_is_decided_in_this_method": false, "net_moment_μB_per_formula_unit": 0.0, "formation_energy_with_spin_orbit_eV_per_atom": -1.711, "band_gap_with_spin_orbit_eV": 0.49, "dimensions_of_bonding": 2, "is_polar": false, "nearest_neighbours_Å": {"La–I": 3.21}, "neighbours": {"La1": "7 I at 3.21 to 3.41 Å", "La2": "8 I (7 at 3.26 to 3.39 and 1 at 4.03 Å)", "I1 and I3": "3 La at 3.25 to 3.29 Å", "I2": "3 La (2 at 3.21 and 1 at 4.03 Å, the nearest two 87° apart)", "I4 and I5": "3 La at 3.27 to 3.41 Å"}, "lowest_mixture_of_other_formulas": [{"formula": "LaI3", "space_group": "Cmcm", "share_of_atoms": 0.571, "formation_energy_eV_per_atom": -1.773, "structure_is_from": "the Materials Project"}, {"formula": "LaI2", "space_group": "P6_3/mmc", "share_of_atoms": 0.429, "formation_energy_eV_per_atom": -1.654, "structure_is_by_analogy": true}], "energy_above_that_mixture_meV_per_atom": -6}, "measured": ["Measured at an unlisted temperature: a = 8.618 Å, b = 4.404 Å, c = 14.580 Å and β = 90.20° (Zeitschrift für Kristallographie - New Crystal Structures 218, 281, 2003; COD 8100408). The relaxed volume is 1.2% larger. In the measured cell, the relaxed fractional coordinates put every atom within 0.04 Å of its measured place.", "Measured: volume 39.52 Å³/atom (293 K, diffraction)."], "structure": {"cell": {"a": 8.665, "b": 4.431, "c": 14.588, "beta": 90.15}, "sites": [["La", "2e", 0.0797, 0.25, 0.3416], ["La", "2e", 0.5867, 0.25, 0.8415], ["I", "2e", 0.1424, 0.25, 0.1193], ["I", "2e", 0.1632, 0.25, 0.7264], ["I", "2e", 0.4535, 0.25, 0.321], ["I", "2e", 0.6498, 0.25, 0.0711], ["I", "2e", 0.8053, 0.25, 0.5085]], "relaxed_in": "r²SCAN+rVV10", "before_relaxation": {"source": "a measured one from the Crystallography Open Database", "space_group": "P2_1/m", "cell": {"a": 8.618, "b": 4.404, "c": 14.58, "beta": 90.2}, "sites": [["La", "2e", 0.0792, 0.25, 0.3416], ["La", "2e", 0.5829, 0.25, 0.8413], ["I", "2e", 0.1434, 0.25, 0.121], ["I", "2e", 0.1655, 0.25, 0.7269], ["I", "2e", 0.4531, 0.25, 0.3216], ["I", "2e", 0.6522, 0.25, 0.0701], ["I", "2e", 0.8047, 0.25, 0.5081]]}}, "notes_on_the_results": {"notes": ["DFT reaches this structure both by itself and after a learned potential has taken the relaxation's first steps. No distortion of lower symmetry was looked for, except any that an order of spins or orbitals brings, so the crystal may be unstable against one.", "Through its 7 I, La1 shares edges with 6 La, and corners with 2 La. Through its 8 I, La2 shares faces with 2 La, edges with 4 La, and corners with 2 La.", "The strongest bonds, judged by their lengths, form layers, and the shortest contact between those is I–I at 4.03 Å.", "The LaI₂ in the mixture lies 9 meV per atom below a measured form, which is in space group I4/mmm (COD 1529708).", "The magnetic order is undecided, since the lowest states are too close to rank with confidence.", "The gap depends on the order: in r²SCAN+rVV10 and on the same k-points, another state, with a net moment of 1.0 μB per formula unit, has a gap that is 0.19 eV narrower.", "In r²SCAN+rVV10, a gap as narrow as this crystal's is often half the real one, or less."]}, "run_times": {"relaxation_and_ground_state": ["Our DFT code, r²SCAN+rVV10 single point, 3 runs (14 atoms): from 17 s (36 k-points, light settings) to 34 s (16 k-points, spin-polarised) on 4 vCPUs (AMD EPYC), summing to 82 s.", "Our DFT code, r²SCAN+rVV10 single point, 24 runs (spin-polarised): from 10 s (14 atoms, 32 k-points, light settings) to 32 s (14 atoms, 96 k-points) on 16 vCPUs (AMD EPYC), summing to 7.3 min.", "Our DFT code, r²SCAN+rVV10 relaxation, 6 runs (spin-polarised): from 21 s (14 atoms, 16 k-points, 5 steps) to 63 s (14 atoms, 72 k-points, 7 steps) on 16 vCPUs (AMD EPYC), summing to 4.0 min.", "Our DFT code, r²SCAN+rVV10 single point with band energies, 4 runs (28 atoms, spin-polarised): from 46 s (18 k-points, bands at 15 k-points) to 1.8 min (40 k-points, bands at 60 k-points) on 16 vCPUs (AMD EPYC), summing to 4.7 min.", "Our DFT code, r²SCAN+rVV10+SOC single point with band energies (28 atoms, 18 k-points, bands at 15 k-points): 25 min on 16 vCPUs (AMD EPYC).", "Together these used 11 vCPU-hours."]}}